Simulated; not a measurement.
{"material": "amorphous SiO₂/largely crystalline HfO₂ with an oxide layer of 75% Pr and 25% Sc", "family": "dipole layers between amorphous silica and largely crystalline hafnia", "design": {"dopant": "Pr", "codopant": "Sc", "share": 25}, "added_cations_1e14_per_cm2": {"Pr": 5.44, "Sc": 1.81}, "method": "Learned potentials made this structure. NEP89 quenched the two films, and PET-MAD relaxed them, and then, with every mass set to 25 u, melted the middle of the stack at 5000 K, held it at 3200 K for 4.5 ps, cooled it to 1400 K in 9 ps and then to 100 K, and relaxed it. r²SCAN in our DFT code at 500 eV (PAW, Γ point, dipole correction) then relaxed it for up to 12 steps, towards 0.12 eV/Å. Atoms tagged 0 stayed where the potentials put them, and those tagged 2 moved as one body. The undoped stacks' and crystalline oxides' values were calculated beforehand in our DFT code, with the same PAW files. A threshold shift is the vacuum step of a blank, which is the same stack with a layer of HfO₂, less this stack's. The learned potential is poor for open 4f shells, so it melted La in place of Pr, and only the DFT relaxation tells the two apart. There Pr is trivalent, with its 4f electrons held in the core, so their levels are left out of the gap.", "check_against_measurements": "This method missed its check: for six elements, differences between mean shifts were 0.32 V off, where 0.25 was allowed and predicting no change gives 0.44. That supports a large change's direction, and not its size. The other quantities are unchecked. No measured shift was compared for Pr. Measured with Sc alone, in other stacks: −0.05 V for a whole film of its oxide, with fixed charge taken out (Adachi et al., ECS Transactions 11(4), 157, 2007).", "limits": "There is no silicon channel, gate metal or fixed charge, and the layer was put at the interface by hand. The potentials have no explicit long-range electrostatics. PET-MAD's energies favour large dipoles more than r²SCAN's do, so it probably exaggerates differences between layers. The slab's free faces can set its gap. The melt's height is fixed by an assumed volume for each oxide, which the added thickness mostly repeats.", "note": "This is one small glass. Its step scatters from glass to glass by 0.6 to 1.2 V, depending on the layer, so only the mean of many is a prediction. A state's shares are as our DFT code divides it among the atoms, and another division would give other shares.", "caution": "Some of these results are doubtful; see the notes after them.", "zero_of_the_shifts": "The blank only adds HfO₂ to HfO₂, which should shift nothing, yet its vacuum step lies 0.26 ± 0.05 V from that of the stack with no layer, for an unknown cause. So the zero of these shifts is unsure by about that much, and those from the blank were mostly more negative than the measured ones.", "threshold_shift_of_all_cells_V": {"mean": -0.651, "standard_error": 0.072, "cells": 128, "mean_from_the_stack_with_no_layer": -0.387}, "r2SCAN": {"vacuum_step_hafnia_less_silica_eV": -0.39, "slab_gap_eV": 4.2, "highest_filled_state_shares": {"O": 0.94, "Si": 0.0, "Hf": 0.05, "Pr": 0.01, "Sc": 0.0}, "lowest_empty_state_shares": {"O": 0.51, "Si": 0.07, "Hf": 0.1, "Pr": 0.13, "Sc": 0.19}, "threshold_shift_V": -0.755, "largest_force_left_eV_per_angstrom": 0.05, "dopants": {"Pr": {"effective_coordination_number": 5.22, "oxygen_bond_angstrom": 2.397, "share_of_its_oxygens_on_Si": 0.48, "share_of_its_oxygens_on_Hf": 0.56}, "Sc": {"effective_coordination_number": 4.29, "oxygen_bond_angstrom": 2.06, "share_of_its_oxygens_on_Si": 0.4, "share_of_its_oxygens_on_Hf": 0.5}}, "Si_O_Si_bridges": 41, "oxygens_on_one_Si": 14, "O_O_bonds": 0}, "structure_from_the_learned_potentials": {"cell_angstrom": [10.5, 10.5, 29.0], "elements": "O O O O O O O O O Si O O Si Si O Si Si Si O O O O O O O Si O O O O O Si O O O O O O O O O O Si Si Si O Si O O O Si O O O Si Si O O Si Si Si O Si O Si Si O O Si O Si Si O Hf O O Hf Hf Hf O O Hf Hf O O O O Hf O O O O Hf Hf Hf Hf Hf O O O O Hf Hf O O O Hf O Hf O O O Hf Hf O O Hf O O Hf O Hf O O O Hf Hf O O O O O O Hf O O O O O O O O O O O O O O O Pr O O Sc Pr Pr O Sc Pr O O Pr Pr O O", "tags": "01101110110101000101001000100111001000011100110111111101000100000100111121112212122111121122111111222112222212221121222222121221111122122212111111111111111111111111", "positions_angstrom": [[2.528, 2.356, 7.653], [2.705, 6.498, 13.06], [9.137, 0.233, 10.491], [9.384, 2.866, 5.38], [2.46, 3.473, 11.758], [8.456, 6.084, 12.038], [9.329, 8.69, 14.066], [5.701, 1.542, 8.038], [4.218, 2.052, 10.19], [2.335, 8.562, 9.444], [9.777, 0.232, 5.65], [0.49, 6.461, 11.514], [1.121, 2.605, 8.427], [8.416, 5.538, 16.827], [4.651, 5.591, 5.11], [5.046, 5.304, 8.264], [5.757, 1.38, 6.425], [9.868, 9.492, 9.655], [10.267, 6.33, 7.465], [7.047, 4.647, 16.767], [6.161, 8.542, 7.768], [0.676, 4.146, 8.27], [1.252, 8.66, 12.938], [8.3, 8.687, 6.098], [2.06, 7.514, 8.251], [2.782, 2.344, 6.034], [2.724, 0.968, 12.064], [6.246, 7.569, 5.325], [6.214, 5.723, 7.232], [6.978, 10.392, 12.049], [1.025, 9.537, 9.67], [9.475, 6.54, 10.907], [2.756, 3.814, 5.346], [6.211, 10.37, 5.951], [6.903, 1.912, 10.285], [10.495, 1.789, 7.585], [9.468, 9.701, 8.104], [2.093, 6.323, 5.941], [4.251, 1.66, 5.812], [3.807, 9.153, 9.011], [1.452, 2.032, 9.917], [5.915, 8.646, 10.458], [6.706, 8.83, 6.271], [8.045, 3.649, 5.966], [1.721, 7.323, 12.102], [8.361, 1.917, 12.514], [3.29, 5.213, 5.929], [6.495, 7.993, 13.06], [0.398, 0.223, 14.409], [4.836, 6.657, 9.145], [3.897, 0.572, 13.183], [5.56, 4.012, 9.134], [4.54, 9.649, 12.615], [9.344, 8.072, 10.267], [1.117, 7.121, 6.98], [7.893, 1.011, 11.236], [1.428, 1.684, 5.385], [7.371, 4.934, 5.138], [9.78, 4.975, 8.232], [2.771, 2.164, 10.906], [6.162, 5.963, 5.627], [6.855, 2.518, 5.99], [9.676, 9.382, 6.533], [8.59, 4.231, 7.406], [10.389, 1.69, 5.954], [5.192, 8.255, 9.055], [3.717, 4.89, 7.459], [0.492, 8.458, 6.288], [5.974, 9.067, 12.016], [9.311, 5.425, 9.702], [5.602, 2.398, 9.402], [0.373, 9.114, 14.308], [3.51, 9.118, 23.89], [6.506, 2.648, 17.219], [8.65, 0.144, 18.231], [7.263, 2.322, 15.395], [1.761, 2.717, 23.46], [1.762, 7.966, 23.457], [8.888, 4.672, 19.421], [7.013, 6.677, 23.826], [10.306, 2.883, 19.655], [3.51, 5.302, 22.359], [5.262, 7.965, 23.458], [0.025, 5.582, 20.191], [6.511, 9.949, 15.103], [1.998, 0.572, 17.917], [3.987, 9.067, 17.09], [0.015, 0.052, 22.359], [4.58, 3.292, 16.61], [2.067, 3.025, 17.627], [0.009, 3.868, 23.883], [5.26, 9.432, 22.07], [1.473, 1.754, 19.546], [3.629, 4.076, 18.565], [5.392, 6.72, 19.726], [7.614, 8.136, 14.802], [5.268, 5.567, 16.065], [7.064, 5.412, 20.23], [0.012, 6.678, 23.826], [3.513, 1.428, 23.832], [1.762, 4.182, 22.068], [5.112, 1.369, 19.805], [2.769, 9.329, 18.63], [8.764, 9.436, 22.066], [1.764, 1.455, 21.878], [8.765, 6.707, 21.872], [8.761, 2.715, 23.453], [0.012, 9.12, 23.884], [8.794, 1.374, 19.707], [7.009, 3.866, 23.879], [5.258, 1.453, 21.872], [7.013, 1.426, 23.823], [6.073, 9.31, 17.167], [1.849, 6.541, 19.734], [5.261, 6.704, 21.874], [5.716, 7.49, 15.835], [5.26, 2.716, 23.453], [8.761, 4.185, 22.065], [8.767, 1.456, 21.87], [0.011, 5.301, 22.358], [1.764, 6.704, 21.874], [7.012, 0.05, 22.357], [3.546, 0.036, 20.113], [3.512, 3.869, 23.885], [1.183, 8.331, 15.479], [7.01, 5.302, 22.358], [3.512, 0.051, 22.363], [3.251, 2.59, 19.925], [0.06, 0.284, 20.199], [9.62, 4.547, 17.298], [4.931, 5.698, 18.083], [7.94, 8.588, 16.752], [1.764, 9.43, 22.066], [8.763, 7.968, 23.454], [6.943, 0.555, 20.287], [3.511, 6.677, 23.83], [0.012, 1.427, 23.829], [5.259, 4.183, 22.063], [5.657, 0.774, 17.793], [7.012, 9.118, 23.883], [3.379, 5.714, 15.473], [8.419, 6.373, 18.225], [5.816, 4.916, 14.217], [6.285, 8.32, 18.927], [2.229, 2.912, 14.828], [3.313, 0.251, 14.658], [8.474, 6.245, 15.374], [2.128, 5.527, 18.092], [3.571, 7.775, 19.686], [9.102, 8.598, 18.825], [5.459, 3.134, 19.01], [7.946, 2.937, 18.713], [2.941, 1.752, 16.269], [1.14, 4.718, 16.086], [0.491, 2.088, 13.278], [1.084, 8.218, 18.874], [6.826, 1.075, 14.022], [8.064, 4.482, 13.574], [10.143, 3.891, 14.275], [5.016, 1.744, 13.303], [3.719, 4.353, 13.454], [3.381, 8.205, 14.842], [2.608, 7.828, 10.844], [3.566, 5.332, 20.265]]}, "structure_after_r2SCAN": {"cell_angstrom": [10.5, 10.5, 29.0], "elements": "O O O O O O O O O Si O O Si Si O Si Si Si O O O O O O O Si O O O O O Si O O O O O O O O O O Si Si Si O Si O O O Si O O O Si Si O O Si Si Si O Si O Si Si O O Si O Si Si O Hf O O Hf Hf Hf O O Hf Hf O O O O Hf O O O O Hf Hf Hf Hf Hf O O O O Hf Hf O O O Hf O Hf O O O Hf Hf O O Hf O O Hf O Hf O O O Hf Hf O O O O O O Hf O O O O O O O O O O O O O O O Pr O O Sc Pr Pr O Sc Pr O O Pr Pr O O", "tags": "01101110110101000101001000100111001000011100110111111101000100000100111121112212122111121122111111222112222212221121222222121221111122122212111111111111111111111111", "positions_angstrom": [[2.528, 2.356, 7.653], [2.744, 6.547, 12.987], [9.201, 0.299, 10.442], [9.384, 2.866, 5.38], [2.526, 3.575, 11.604], [8.456, 6.15, 11.995], [9.448, 8.733, 13.956], [5.701, 1.542, 8.038], [4.252, 2.025, 10.14], [2.353, 8.601, 9.402], [9.777, 0.232, 5.65], [0.518, 6.533, 11.47], [1.121, 2.605, 8.427], [8.426, 5.563, 16.641], [4.651, 5.591, 5.11], [5.046, 5.304, 8.264], [5.757, 1.38, 6.425], [9.902, 9.521, 9.643], [10.267, 6.33, 7.465], [7.006, 4.755, 16.645], [6.161, 8.542, 7.768], [0.676, 4.146, 8.27], [1.347, 8.75, 12.849], [8.3, 8.687, 6.098], [2.06, 7.514, 8.251], [2.782, 2.344, 6.034], [2.74, 1.053, 12.016], [6.246, 7.569, 5.325], [6.214, 5.723, 7.232], [7.022, 10.461, 11.952], [1.053, 9.58, 9.625], [9.496, 6.589, 10.889], [2.756, 3.814, 5.346], [6.211, 10.37, 5.951], [6.969, 1.974, 10.214], [10.495, 1.789, 7.585], [9.468, 9.701, 8.104], [2.093, 6.323, 5.941], [4.251, 1.66, 5.812], [3.811, 9.183, 8.924], [1.452, 2.031, 9.91], [5.918, 8.701, 10.396], [6.706, 8.83, 6.271], [8.045, 3.649, 5.966], [1.766, 7.385, 12.046], [8.432, 2.003, 12.41], [3.29, 5.213, 5.929], [6.523, 8.061, 12.958], [0.422, 0.356, 14.24], [4.829, 6.665, 9.133], [3.947, 0.663, 13.091], [5.564, 4.028, 9.144], [4.575, 9.73, 12.532], [9.361, 8.118, 10.25], [1.117, 7.121, 6.98], [7.949, 1.07, 11.162], [1.428, 1.684, 5.385], [7.371, 4.934, 5.138], [9.78, 4.975, 8.232], [2.814, 2.218, 10.841], [6.162, 5.963, 5.627], [6.855, 2.518, 5.99], [9.676, 9.382, 6.533], [8.59, 4.231, 7.406], [10.389, 1.69, 5.954], [5.176, 8.266, 9.031], [3.717, 4.89, 7.459], [0.492, 8.458, 6.288], [6.005, 9.143, 11.939], [9.33, 5.446, 9.697], [5.629, 2.413, 9.383], [0.466, 9.248, 14.203], [3.402, 9.184, 23.622], [6.406, 2.759, 17.015], [8.186, 0.064, 17.993], [7.258, 2.477, 15.205], [1.653, 2.783, 23.192], [1.654, 8.032, 23.189], [8.835, 4.661, 19.211], [6.905, 6.743, 23.558], [10.199, 2.882, 19.408], [3.402, 5.368, 22.091], [5.153, 8.031, 23.19], [-0.045, 5.624, 19.943], [6.68, 10.034, 15.007], [1.935, 0.618, 17.648], [4.127, 9.195, 16.93], [-0.094, 0.118, 22.091], [4.488, 3.344, 16.388], [1.957, 3.086, 17.396], [-0.099, 3.933, 23.615], [5.152, 9.498, 21.802], [1.384, 1.794, 19.268], [3.534, 4.168, 18.317], [5.344, 6.796, 19.488], [7.72, 8.16, 14.654], [5.291, 5.725, 15.892], [6.983, 5.46, 19.968], [-0.096, 6.744, 23.558], [3.404, 1.493, 23.564], [1.654, 4.247, 21.8], [4.986, 1.482, 19.553], [2.762, 9.379, 18.339], [8.655, 9.502, 21.798], [1.655, 1.521, 21.61], [8.656, 6.773, 21.604], [8.653, 2.781, 23.185], [-0.096, 9.185, 23.616], [8.638, 1.345, 19.432], [6.9, 3.932, 23.611], [5.15, 1.519, 21.604], [6.904, 1.492, 23.555], [6.304, 9.488, 17.073], [1.774, 6.616, 19.477], [5.153, 6.77, 21.606], [5.785, 7.6, 15.653], [5.151, 2.782, 23.185], [8.652, 4.25, 21.797], [8.659, 1.522, 21.602], [-0.098, 5.367, 22.09], [1.656, 6.769, 21.606], [6.903, 0.116, 22.089], [3.426, 0.11, 19.84], [3.403, 3.934, 23.617], [1.304, 8.539, 15.401], [6.902, 5.367, 22.09], [3.403, 0.116, 22.095], [3.144, 2.656, 19.654], [-0.106, 0.275, 19.866], [9.586, 4.515, 17.069], [4.853, 5.777, 17.868], [8.074, 8.517, 16.575], [1.656, 9.496, 21.798], [8.654, 8.034, 23.186], [6.806, 0.636, 20.062], [3.403, 6.742, 23.562], [-0.097, 1.492, 23.561], [5.151, 4.248, 21.795], [5.574, 0.92, 17.576], [6.904, 9.183, 23.615], [3.391, 5.813, 15.351], [8.496, 6.395, 18.035], [5.826, 4.984, 14.073], [6.366, 8.33, 18.753], [2.228, 2.985, 14.612], [3.383, 0.33, 14.56], [8.494, 6.225, 15.167], [2.044, 5.6, 17.847], [3.512, 7.838, 19.429], [9.111, 8.567, 18.677], [5.372, 3.254, 18.801], [7.855, 2.939, 18.493], [2.908, 1.806, 16.092], [1.105, 4.734, 15.859], [0.546, 2.212, 13.062], [1.026, 8.286, 18.618], [6.896, 1.138, 13.918], [8.04, 4.471, 13.457], [10.166, 3.982, 14.075], [5.075, 1.82, 13.167], [3.731, 4.421, 13.393], [3.485, 8.322, 14.717], [2.662, 7.88, 10.789], [3.456, 5.39, 20.013]]}, "notes_on_the_results": {"known_limit": "Where our DFT code holds a lanthanide's 4f shell in the core, it uses pslibrary's PAW files with an added f projector. That projector was set by agreement with VASP, so a repeat in VASP isn't wholly independent. "}, "run_times": ["melt and quench of 2 cells with the learned potential PET-MAD, 64 runs (164 atoms): 2,229 to 6,141 s each on 4 vCPUs (AMD EPYC, Intel Xeon).", "r²SCAN relaxation in our DFT code, 128 runs (164 atoms): 141 to 1,591 s each on 16 vCPUs (AMD EPYC, Intel Xeon).", "HSE06 single point in our DFT code, 4 runs (164 atoms): 401 to 1,098 s each on 16 vCPUs (AMD EPYC, Intel Xeon)."]}